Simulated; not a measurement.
{"formula": "C16H20F12O4", "space_group": "P-1", "property": "effective masses", "method": {"name": "r²SCAN+rVV10 without spin–orbit coupling or phonons, as the bare bands' conductivity masses, averaged over each edge's carriers at 300 K", "program": "The DFT code and BoltzTraP2 26.3.1"}, "notes": ["A carrier's mass is the harmonic mean over directions.", "The distance to the next band is the least at one k-point, among the states within 0.1 eV of the edge.", "A density-of-states mass gives the effective density of states at 300 K, and can lie under the conductivity mass where a band isn't parabolic.", "Values are capped at 50 mₑ. A heavier mass is only rough, and the interpolation's noise can make it far too light.", "The remaining notes are on the crystal's structure and ground state.", "In a crystal of molecules, the gap in r²SCAN+rVV10 was typically 35 to 45% narrower than by G₀W₀ in our tests."], "caution": "Some of these results are doubtful; see the notes after them.", "values": {"electron_mass_mₑ": 2.2, "electron_masses_by_direction_mₑ": {"at 7° from [011]": 1.1, "at 7° from a": 2.4, "at 6° from [01−1]": 15}, "electron_density_of_states_mass_mₑ": 2.8, "effective_density_of_conduction_states_at_300_K_per_cm3": 1.2e+20, "conduction_bottom_at": "Γ", "distance_to_the_next_conduction_band_eV": 0.2, "hole_mass_mₑ": 32, "hole_masses_by_direction_mₑ": {"along a": 15, "at 6° from b": "over 50", "at 4° from the normal to the ab plane": "over 50"}, "hole_density_of_states_mass_mₑ": 13, "effective_density_of_valence_states_at_300_K_per_cm3": 1.2e+21, "valence_top_at": "Γ", "distance_to_the_next_valence_band_eV": 0.01}, "structure": {"cell": {"a": 5.399, "b": 9.457, "c": 9.636, "alpha": 99.64, "beta": 104.06, "gamma": 93.23}, "sites": [["C", "2i", 0.0462, 0.4346, 0.3046], ["C", "2i", 0.0624, 0.3736, 0.1476], ["C", "2i", 0.128, 0.215, 0.1373], ["C", "2i", 0.2313, 0.6156, 0.0906], ["C", "2i", 0.2753, 0.4602, 0.1088], ["C", "2i", 0.3118, 0.142, 0.5474], ["C", "2i", 0.3204, 0.0844, 0.6867], ["C", "2i", 0.4452, 0.8513, 0.1927], ["H", "2i", 0.0694, 0.6557, 0.129], ["H", "2i", 0.1535, 0.0863, 0.4579], ["H", "2i", 0.1487, 0.1075, 0.7243], ["H", "2i", 0.2695, 0.8736, 0.227], ["H", "2i", 0.2877, 0.2566, 0.563], ["H", "2i", 0.3127, 0.4024, 0.0094], ["H", "2i", 0.322, 0.9673, 0.6684], ["H", "2i", 0.438, 0.8934, 0.0927], ["H", "2i", 0.4505, 0.4641, 0.1947], ["H", "2i", 0.4899, 0.1282, 0.5142], ["O", "2i", 0.1888, 0.627, 0.9381], ["O", "2i", 0.4573, 0.6982, 0.1654], ["F", "2i", 0.0241, 0.4308, 0.6866], ["F", "2i", 0.0481, 0.87, 0.8307], ["F", "2i", 0.1272, 0.6438, 0.6538], ["F", "2i", 0.1357, 0.161, -0.0001], ["F", "2i", 0.2729, 0.4405, 0.4011], ["F", "2i", 0.3571, 0.203, 0.2248]], "relaxed_in": "r²SCAN+rVV10", "starting_structure": "a measured one from the Crystallography Open Database"}, "ground_state": {"method": "r²SCAN+rVV10", "program": "dft", "energy_above_hull_meV_per_atom": 273, "magnetic_order": "none"}, "notes_on_the_results": {"notes": ["Holes, whose edge lies at Γ: 15.4 mₑ along a, 50 at 6° from b and 130 at 4° from the normal to the ab plane, with a harmonic mean of 32.4. Their density-of-states mass, with all bands and valleys, is 13.1 mₑ. At the edge's own wavevector, the next band lies 0.09 eV lower. Among the states within 0.1 eV of the edge, that vertical distance falls to about 0.01 eV.", "The remaining notes are on the crystal's structure and ground state.", "Its volume ends 7% smaller than in the measured structure from which it began. The calculation leaves out thermal and zero-point expansion."], "on_the_method": {"known_error": "We have no test on crystals of molecules or on bands as narrow as its holes', whose masses depend strongly on the functional, and whose real carriers often hop as small polarons."}}, "run_times": {"this_property": ["r²SCAN+rVV10 single point with band energies, 5 runs (52 atoms, 20 k-points): from 20 s (bands at 68 k-points) to 63 s (bands at 320 k-points) on 16 vCPUs (Intel Xeon), summing to 3.8 min.", "BoltzTraP2, band interpolation and Boltzmann transport (52 atoms, 6 bands, 592 irreducible k-points): 4 s on 4 vCPUs (AMD EPYC).", "Together these used 60 vCPU-minutes."]}}